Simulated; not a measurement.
{"formula": "BiCu3O2(SeO3)2Cl", "space_group": "Pmmn", "property": "refractive index and optical absorption", "method": {"name": "r²SCAN+rVV10 by independent particles, moved to HSE06's gap, without excitons, local fields, phonons or spin–orbit coupling", "program": "dft", "known_error": "We have no test on magnets, and in our tests on 54 other crystals with direct gaps over 1.2 eV, it missed the refractive index measured below the gap by 3% on average."}, "notes": ["The onsets share the error of HSE06's gap. In our tests on nine magnetic oxides of copper, HSE06's gap was always wider than the measured one, by 1.4 eV on average.", "The remaining notes are on the crystal's structure and ground state.", "Without a U, the gap in r²SCAN+rVV10 of a compound with moments on an open d shell can be several times too narrow.", "r²SCAN+rVV10 can choose the wrong magnetic order, or give one to a crystal that really has none."], "caution": "Some of these results are doubtful; see the notes after them.", "structure": {"origin_choice": 2, "cell": {"a": 6.296, "b": 9.625, "c": 7.19}, "sites": [["Bi", "2a", 0.25, 0.25, 0.2478], ["Cu", "2a", 0.25, 0.25, 0.7928], ["Cu", "4c", 0, 0, 0], ["Se", "4e", 0.25, 0.5565, 0.6053], ["Cl", "2b", 0.25, 0.75, 0.1437], ["O", "4e", 0.25, 0.1134, 0.9901], ["O", "4e", 0.25, 0.1184, 0.5863], ["O", "8g", 0.0391, 0.5823, 0.7521]], "relaxed_in": "r²SCAN+rVV10", "starting_structure": "a measured one from the Crystallography Open Database"}, "values": {"refractive_index_at_long_wavelengths": 2.0, "electronic_permittivity": 4.01, "refractive_index_at_589_nm": 2.06, "refractive_index_at_589_nm_by_polarisation": {"along a": 2.09, "along b": 2.08, "along c": 2.01}, "birefringence_at_long_wavelengths": 0.063, "birefringence_at_589_nm": 0.078, "abbe_number": 23, "onset_of_direct_absorption_at_1_per_μm_eV": 3.52, "onset_above_band_gap_eV": 0.25, "onset_of_direct_absorption_at_10_per_μm_eV": 4.5, "direct_absorption_at_589_nm_per_μm": 0, "efficiency_of_an_ideal_solar_cell_0.5_μm_thick_by_direct_absorption_percent": 1.1}, "ground_state": {"method": "r²SCAN+rVV10", "program": "dft", "energy_above_hull_meV_per_atom": 0, "magnetic_order": "ferromagnetic", "kind_of_order_is_decided_in_this_method": false}, "notes_on_the_results": {"notes": ["Every transition is moved up by 2.14 eV, which makes the least direct gap 3.38 eV, as in HSE06. The band gap in HSE06 is 3.27 eV, and without phonons nothing is absorbed between the two.", "The transition across r²SCAN+rVV10's least direct gap, at Γ, is forbidden or nearly so: its Kane energy 2|p|²/m is under 0.01 eV. The first transition at that point whose mean Kane energy is 1 eV or more lies 2.34 eV higher.", "The polarisations' onsets lie close together: their spread, from where one reaches 1 per μm to where all do, is 0.08 eV.", "Up to 10 eV, the mean ε₂, smoothed by 0.1 eV, has peaks of 1.9 at 4.7 eV, 3.9 at 7.0 eV and 4.7 at 8.8 eV.", "The shift exceeds the gap that it corrects, so the strength of the absorption near the edge is uncertain. Where that absorption is strong, the index is uncertain too, even at long wavelengths. In a magnet one shift for all transitions is crude, and those within an ion's own shell, which colour many such crystals, are missing. Local fields would lower the index and the absorption most for light polarised perpendicular to its layers. In our tests on four layered semiconductors, that index less the one within the layers was 0.2 to 0.6 too high, so a large birefringence may be half the real one, and a small one many times too small or of the wrong sign. If p, d or f levels of Bi form a band edge, spin–orbit coupling mixes them, which can brighten a weak or forbidden transition, though not one that parity forbids.", "The remaining notes are on the crystal's structure and ground state.", "The magnetic order is undecided, since the lowest states are too close to rank with confidence.", "The gap depends on the order: in r²SCAN+rVV10 and on the same k-points, another state, with opposed spins and no net moment, has a gap that is 0.07 eV wider."]}, "run_times": {"this_property": ["HSE06 single point with band energies (30 atoms, 24 k-points, bands at 5 k-points, spin-polarised): 96 s on 32 vCPUs (Intel Xeon).", "r²SCAN+rVV10 single point with independent-particle optics, 2 runs (30 atoms, 96 k-points, spin-polarised): 53 s (1 k-point for the optics, 39 empty bands) and 16 min (92 empty bands, k·p interpolation between the k-points) on 16 vCPUs (AMD EPYC).", "Together these used 5.3 vCPU-hours."]}}